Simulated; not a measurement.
{"formula": "Cs2PdCl4", "space_group": "P4/mmm", "property": "relaxed structure and formation energy", "method": {"name": "r²SCAN+rVV10", "program": "dft", "known_error": "On compounds with a large volume per atom in our tests, it missed measured formation enthalpies by 0.06 eV per atom and volumes by 1.7% on average. Its competing phases and elements may have used one too. Put on one zero, their energies agreed within 0.13 meV per atom in nine of ten, but about one magnetic run in fifty ended in another state."}, "notes": ["The hull is built from a list of measured and predicted phases of these elements, in the same method. Most of those were relaxed by a learned potential and then loosely by DFT, which in a few left the potential's cell as it was.", "In our tests the cohesive energies of 22 transition metals missed by 0.4 eV per atom on average, and a compound carries its elements' errors in proportion.", "The formation energy is relative to bcc Cs, fcc Pd (ferromagnetic in r²SCAN+rVV10, unlike the real metal; the moments lower that metal by about 10 meV per Pd atom) and Cl₂ molecules.", "In our tests on compounds of Rh, Ir, Pd, Pt or Au with oxygen or a halogen, the gap in r²SCAN+rVV10 was typically 30 to 50% narrower than HSE06's, which may itself be too wide."], "values": {"formation_energy_eV_per_atom": -1.69, "energy_above_hull_meV_per_atom": 8, "cohesive_energy_eV_per_atom": 3.3, "band_gap_eV": 1.97, "gap_is_direct": true, "least_direct_gap_eV": 1.97, "density_g_per_cm3": 3.39, "volume_Å3_per_atom": 35.97, "magnetic_order": "none", "dimensions_of_bonding": 3, "is_polar": false, "nearest_neighbours_Å": {"Pd–Cl": 2.32, "Cs–Cl": 3.5}, "neighbours": {"Cs": "8 Cl at 3.50 Å [distorted CsCl₈ cube]", "Pd": "4 Cl at 2.32 Å [PdCl₄ square]", "Cl": "1 Pd at 2.32 Å and 4 Cs at 3.50 Å"}, "lowest_mixture_of_other_formulas": [{"formula": "CsPdCl3", "space_group": "Pm-3m", "share_of_atoms": 0.714, "formation_energy_eV_per_atom": -1.44, "structure_is_from": "the Materials Project"}, {"formula": "CsCl", "space_group": "Pm-3m", "share_of_atoms": 0.286, "formation_energy_eV_per_atom": -2.341, "structure_is_from": "the Materials Project"}], "energy_above_that_mixture_meV_per_atom": 8}, "measured": ["Measured at an unlisted temperature: a = 7.416 Å and c = 4.679 Å (Schüpp et al., Zeitschrift für anorganische und allgemeine Chemie 628, 1708, 2002; COD 1532216). The relaxed volume is 2.2% smaller. In the measured cell, the relaxed fractional coordinates put every atom within 0.01 Å of its measured place.", "The calculation began from the structure of COD 1532214 (Schüpp et al., Zeitschrift für anorganische und allgemeine Chemie 628, 1708, 2002).", "Measured: density 3.39 g/cm³ (tetragonal).", "Measured: volume 36.76 Å³/atom (diffraction)."], "structure": {"cell": {"a": 7.395, "c": 4.604}, "sites": [["Cs", "2e", 0, 0.5, 0.5], ["Pd", "1a", 0, 0, 0], ["Cl", "4j", 0.2218, 0.2218, 0]], "relaxed_in": "r²SCAN+rVV10", "before_relaxation": {"source": "a measured one from the Crystallography Open Database", "space_group": "Cmcm", "cell": {"a": 10.529, "b": 10.31, "c": 9.46}, "sites": [["Cs", "8g", 0.2291, 0.2581, 0.25], ["Pd", "4a", 0, 0, 0], ["Cl", "8e", 0.219, 0, 0], ["Cl", "8f", 0, 0.2231, 0.5221]]}}, "notes_on_the_results": {"notes": ["DFT reaches this structure both by itself and after a learned potential has taken the relaxation's first steps. No distortion of lower symmetry was looked for, except any that an order of spins or orbitals brings, so the crystal may be unstable against one.", "The crystal's relaxation began in space group Cmcm with 14 atoms in the primitive cell, and ended within 0.03 Å of the higher symmetry of space group P4/mmm.", "No other structure of this formula was found to lie lower.", "The relaxed crystal is itself among the listed phases, one from the Materials Project, and the Materials Project or the COD lists a sample in its space group.", "No moments survive from a start with parallel spins.", "The band gap is direct, at M."]}, "run_times": {"relaxation_and_ground_state": ["r²SCAN+rVV10 single point, 3 runs (spin-polarised): from 8 s (7 atoms, 45 k-points) to 21 s (14 atoms, 3×3×3 k-mesh) on 4 vCPUs (AMD EPYC), summing to 46 s.", "r²SCAN+rVV10 relaxation, 3 runs: from 7 s (7 atoms, 144 k-points, 2 steps) to 12 s (14 atoms, 72 k-points, 2 steps) on 16 vCPUs (AMD EPYC), summing to 31 s.", "r²SCAN+rVV10 relaxation, 2 runs: 10 s (7 atoms, 45 k-points, 2 steps) and 19 s (14 atoms, 16 k-points, 5 steps) on 4 vCPUs (AMD EPYC).", "r²SCAN+rVV10 single point with band energies, 2 runs (7 atoms, 45 k-points): 7 s (bands at 3 k-points) and 8 s (bands at 33 k-points) on 4 vCPUs (AMD EPYC).", "Together these used 14 vCPU-minutes."]}}